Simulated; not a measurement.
{"formula": "Ni3Pd", "space_group": "Pmm2", "property": "magnetic ground state among collinear orders", "method": {"name": "r²SCAN", "program": "dft", "known_error": "On metals of V to Ni other than oxides and halides in our tests, it told rightly whether a magnet has a net moment or is an antiferromagnet in 82 of 96, made strong magnets' net moments 14% too large on average, and gave moments to 13 of 22 that have no magnetic order. Its competing phases and elements may have used any of our builds. Put on one zero, their energies agreed within 0.13 meV per atom in nine of ten, but about one magnetic run in fifty ended in another state."}, "notes": ["The moments are spins alone, and a site's is that within a sphere whose radius is about 0.4 of its atom's shortest bond.", "A label such as Ni1 counts that element's sites, in the structure's order.", "Moments that are too large can reverse the polarisation's sign, as they do in iron.", "In our tests r²SCAN made most magnetic metals' net moments too large, a few by over half. A weak moment can be several times too large, and even a large one may not be real."], "caution": "Some of these results are doubtful; see the notes after them.", "values": {"magnetic_order": "ferromagnetic", "kind_of_order_is_decided_in_this_method": true, "net_moment_μB_per_formula_unit": 2.68, "magnetisation_T": 0.66, "site_moments_μB": {"Ni1": 0.88, "Ni2": 0.86, "Ni3": 0.87, "Pd": 0.3}, "spin_polarisation_at_fermi_level_percent": -78, "list_of_orders": [{"order": "parallel spins", "energy_meV_per_magnetic_atom": 0}, {"order": "spins opposed in none of the Ni1–Ni3 pairs at 2.50 Å, half of the Ni1–Ni2 pairs at 2.54 Å and none of the Ni1–Ni3 pairs at 2.60 Å", "energy_meV_per_magnetic_atom": 43}, {"order": "spins opposed in none of the Ni1–Ni3 pairs at 2.50 Å, none of the Ni1–Ni2 pairs at 2.54 Å and all of the Ni1–Ni3 pairs at 2.60 Å", "energy_meV_per_magnetic_atom": 53}, {"order": "spins opposed in all of the Ni1–Ni3 pairs at 2.50 Å, all of the Ni1–Ni2 pairs at 2.54 Å and none of the Ni1–Ni3 pairs at 2.60 Å", "energy_meV_per_magnetic_atom": 60}]}, "measured": ["Measured on Ni0.75Pd0.25 (alloy, Fm-3m): saturation moment per atom 0.59 μB."], "structure": {"cell": {"a": 2.589, "b": 4.175, "c": 4.392}, "sites": [["Ni", "1a", 0, 0, 0], ["Ni", "1b", 0, 0.5, 0.3301], ["Ni", "1c", 0.5, 0, 0.4869], ["Pd", "1d", 0.5, 0.5, 0.8315]], "relaxed_in": "r²SCAN", "starting_structure": "a calculated one from the Alexandria database"}, "ground_state": {"method": "r²SCAN", "program": "dft", "energy_above_hull_meV_per_atom": 110}, "notes_on_the_results": {"notes": ["By their coarse meshes of k-points, the list's energies can be several meV off.", "The polarisation is averaged over about 0.1 eV, and is negative since it favours the minority spin.", "Another structure of this formula, one built by analogy with a form of Ni₃Pt, in space group Pm-3m, lies 66 meV per atom below the crystal.", "This is the lowest state found from 19 collinear starts. The list's distances and energies, per Ni, are from rougher runs with fewer k-points, on the structure relaxed from parallel spins. With the two compared states relaxed and with the full k-points, the best other state lies 34 meV per Ni higher. The list leaves out further states, from +65 up."]}}